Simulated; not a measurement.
{"formula": "Ba2Rh3", "space_group": "P-3m1", "property": "relaxed structure and formation energy", "method": {"name": "r²SCAN+rVV10", "program": "dft", "known_error": "On layered crystals in our tests, it missed measured formation enthalpies by 0.08 eV per atom and volumes by 1.9% on average. Its competing phases and elements may have used any of our builds. Put on one zero, their energies agreed within 0.13 meV per atom in nine of ten, but about one magnetic run in fifty ended in another state."}, "notes": ["A learned potential took the relaxation's first steps, and DFT finished it. No distortion of lower symmetry was looked for, except any that an order of spins or orbitals brings, so the crystal may be unstable against one.", "The hull is built from a list of measured and predicted phases of these elements, in the same method. Most of those were relaxed by a learned potential and then loosely by DFT, which in a few left the potential's cell as it was.", "In our tests the cohesive energies of 22 transition metals missed by 0.4 eV per atom on average, and a compound carries its elements' errors in proportion.", "The states at the Fermi level are averaged over about 0.1 eV.", "A label such as Rh1 counts that element's sites, in the structure's order.", "The formation energy is relative to bcc Ba and fcc Rh.", "r²SCAN+rVV10 can give a metal moments that are too large, or that the real one lacks, and can choose the wrong order."], "structure": {"cell": {"a": 4.452, "c": 9.088}, "sites": [["Ba", "2d", "1/3", "2/3", 0.2692], ["Rh", "1a", 0, 0, 0], ["Rh", "2d", "1/3", "2/3", 0.9552]], "relaxed_in": "r²SCAN+rVV10", "before_relaxation": {"source": "a calculated one from the Alexandria database", "space_group": "P-3m1", "cell": {"a": 4.491, "c": 9.266}, "sites": [["Ba", "2d", "1/3", "2/3", 0.267], ["Rh", "1a", 0, 0, 0], ["Rh", "2d", "1/3", "2/3", 0.9474]]}}, "values": {"formation_energy_eV_per_atom": -0.119, "energy_above_hull_meV_per_atom": 67, "cohesive_energy_eV_per_atom": 4.5, "band_gap_eV": 0.0, "states_at_fermi_level_per_eV_per_atom": 1.53, "unenhanced_sommerfeld_coefficient_mJ_per_K2_per_mol_of_atoms": 3.6, "density_g_per_cm3": 6.21, "volume_Å3_per_atom": 31.2, "magnetic_order": "ferromagnetic", "kind_of_order_is_decided_in_this_method": true, "net_moment_μB_per_formula_unit": 1.45, "dimensions_of_bonding": 2, "is_polar": false, "nearest_neighbours_Å": {"Rh–Rh": 2.6, "Ba–Rh": 2.85}, "neighbours": {"Ba": "7 Rh (1 at 2.85, 3 at 3.28 and 3 at 3.55 Å)", "Rh1": "6 Rh at 2.60 Å and 6 Ba at 3.55 Å [distorted icosahedron]", "Rh2": "6 Rh (3 at 2.60 and 3 at 2.70 Å) and 4 Ba (1 at 2.85 and 3 at 3.28 Å)"}, "lowest_mixture_of_other_formulas": [{"formula": "BaRh2", "space_group": "Fd-3m", "share_of_atoms": 0.6, "formation_energy_eV_per_atom": -0.158, "structure_is_from": "the Materials Project"}, {"formula": "BaRh", "space_group": "R-3m", "share_of_atoms": 0.4, "formation_energy_eV_per_atom": -0.177, "structure_is_from": "Alexandria"}], "energy_above_that_mixture_meV_per_atom": 47}, "notes_on_the_results": {"notes": ["The strongest bonds, judged by their lengths, form layers, and the shortest contact between those is Ba–Ba at 4.92 Å.", "The crystal lies 67 meV per atom above another structure of this formula, one from OQMD in space group Cmce. That structure has a formation energy of −0.186 eV per atom and 23.9 Å³ per atom, and is listed with 10 atoms in its primitive cell. On its own mesh of k-points, that structure's gap is zero in r²SCAN+rVV10."]}, "run_times": {"relaxation_and_ground_state": ["The learned potential PET-MAD, first guess at the structure, which DFT may not use (5 atoms): 13 s on 4 vCPUs (Intel Xeon).", "r²SCAN+rVV10 single point, 9 runs: from 8 s (5 atoms, 243 k-points, light settings) to 17 s (5 atoms, 243 k-points, spin-polarised, light settings) on 4 vCPUs (AMD EPYC), summing to 1.9 min.", "r²SCAN+rVV10 single point, 5 runs (spin-polarised, light settings): from 13 s (10 atoms, 128 k-points) to 27 s (20 atoms, 64 k-points) on 16 vCPUs (AMD EPYC), summing to 86 s.", "r²SCAN+rVV10 relaxation, 11 runs (spin-polarised): from 21 s (10 atoms, 162 k-points, 7 steps) to 82 s (10 atoms, 363 k-points, 11 steps) on 16 vCPUs (AMD EPYC), summing to 7.2 min.", "r²SCAN+rVV10 single point with band energies (5 atoms, 726 k-points, bands at 208 k-points, spin-polarised): 17 s on 16 vCPUs (AMD EPYC).", "Together these used 2.5 vCPU-hours."]}}